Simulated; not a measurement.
{"formula": "BaZnSi", "space_group": "Pmmm", "property": "Bader charges", "method": {"name": "r²SCAN, with Bader's analysis of the density", "program": "our DFT code", "known_error": "In our tests on over 100 crystals, our DFT code's and VASP's mean charges of an element differed by 0.01 e in the median, and by about 0.3 e at most, in perchlorates, where our DFT code's match a calculation with all the electrons."}, "notes": ["A Bader charge is not an oxidation state: in a salt it's usually smaller, and in an alloy it also counts how the atoms share the space.", "Our own script averages the atoms' charges, and gives any maximum of the density on a bond between two like atoms of a non-metal or metalloid to those atoms.", "Electrons between the atoms, as in an electride, count as an atom's unless the density has a maximum there."], "structure": {"cell": {"a": 4.307, "b": 4.958, "c": 7.524}, "sites": [["Ba", "1a", 0, 0, 0], ["Ba", "1d", 0.5, 0, 0.5], ["Zn", "2r", 0, 0.5, 0.3257], ["Si", "2t", 0.5, 0.5, 0.1618]], "relaxed_in": "r²SCAN", "starting_structure": "a calculated one from the Alexandria database"}, "values": {"mean_charges_e": {"Ba": 1.22, "Zn": -0.33, "Si": -0.89}, "mean_basin_volumes_Å3": {"Ba": 28.7, "Zn": 23.2, "Si": 28.4}}, "ground_state": {"method": "r²SCAN", "program": "our DFT code", "energy_above_hull_meV_per_atom": 43, "magnetic_order": "none"}, "notes_on_the_results": {"notes": ["The remaining notes are on the crystal's structure and ground state.", "The crystal lies 43 meV per atom above another structure of this formula, a measured one (COD 1527803) in space group P6_3/mmc."]}, "run_times": {"this_property": ["Our DFT code, r²SCAN single point with Bader charges (6 atoms, 560 k-points): 36 s on 4 vCPUs (Intel Xeon)."]}}